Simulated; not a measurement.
{"material": "amorphous Al₀.₆Si₀.₄O₀.₃₈N₀.₈₈ on GaSb", "family": "amorphous insulators on silicon, germanium and other cubic channels", "design": {"channel": "GaSb", "host": "Al", "guest": "Si", "share": 0.4, "nitrogen": 0.7}, "what": "one cell of amorphous Al₀.₆Si₀.₄O₀.₃₈N₀.₈₈", "formula": "Al35N51O22Si23", "method": "Quenched from the melt with the learned potential PET-MAD, which also gave the vibrations, and relaxed with its cell in r²SCAN (our DFT code). The gap with vibrations is from one snapshot, so its difference from the gap at rest is noisy. A gap is at Γ. It passes over one filled level for every 20 anions, and up to as many empty ones that are spread over fewer than ten atoms. The optical permittivity is from r²SCAN in VASP.", "check_against_measurements": {"summary": "This method failed its check, against internal photoemission from one group on 12 channels and photoemission from seven groups on silicon. Between channels, a change in the insulator's conduction edge over the channel's valence edge was 0.68 eV off (root mean square), where 0.5 was allowed and predicting no change gives 0.70. A change of insulator was 0.69 eV off for electrons, against 0.64, and 0.87 for holes, against 0.92. Without silica, both were about twice as far off as predicting no change. Against internal photoemission, the conduction edges of insulators other than silica lay 0.5 eV too low on silicon, on average, and 0.5 eV too high on germanium. Barriers for holes were 0.7 eV too high on average, and Al₂O₃'s and HfO₂'s on silicon 0.9 to 2.3 eV too high. Nine of the alloy channels weren't compared, SiGe among them. The channel's gap, which the barrier for electrons subtracts, is unchecked, as are the density, the permittivity and the bonds.", "properties": {}}, "caveats": ["By our own rule, a cell is partly crystallised if its cations' strongest Bragg peak is over half a perfect crystal's. Glassy ones have 0.15 to 0.4 of it, and some lie between.", "The hybrid's gaps of these glasses can miss those of real films by about 2 eV either way. Silica's is 9.9 eV against a measured 8.9 (Afanas'ev and Stesmans, 2000)."], "quench_ps": 13.8, "partly_crystallised": false, "density_g_cm3": 2.632, "optical_permittivity_zz": 3.363, "gap_ev": {"r2scan": 3.199, "hse06": 4.1, "dielectric_dependent_pbe0": 5.248, "dielectric_dependent_pbe0_with_vibrations": 4.834}, "cations": {"Al": {"anions_around": 4.057, "median_bond_angstrom": 1.856}, "Si": {"anions_around": 4.0, "median_bond_angstrom": 1.72}}, "largest_force_left_ev_angstrom": 0.055, "structure_from_learned_potential": {"lattice_angstrom": [[11.886, 0.0, 0.0], [0.0, 11.886, 0.0], [0.0, 0.0, 11.886]], "sites_fractional": [["O", 0.4292, 0.0683, 0.7048], ["Al", 0.6683, 0.1174, 0.8969], ["Al", 0.3053, 0.987, 0.4694], ["Si", 0.8585, 0.301, 0.9166], ["N", 0.6038, 0.2332, 0.8015], ["N", 0.153, 0.1913, 0.2075], ["N", 0.6654, 0.7646, 0.9673], ["N", 0.4093, 0.5143, 0.1879], ["Al", 0.069, 0.9933, 0.7252], ["N", 0.0349, 0.5291, 0.9673], ["Al", 0.456, 0.2269, 0.729], ["N", 0.7509, 0.1379, 0.1853], ["N", 0.7866, 0.2116, 0.5673], ["Si", 0.229, 0.1744, 0.0708], ["N", 0.018, 0.1047, 0.6292], ["N", 0.1635, 0.6749, 0.8335], ["O", 0.2485, 0.8659, 0.3972], ["Si", 0.2927, 0.4372, 0.688], ["Al", 0.7974, 0.8549, 0.428], ["O", 0.3328, 0.8182, 0.6964], ["O", 0.7807, 0.0776, 0.7346], ["O", 0.5643, 0.1652, 0.5912], ["Si", 0.6359, 0.9014, 0.9719], ["O", 0.9078, 0.7387, 0.9335], ["O", 0.197, 0.4604, 0.2662], ["Al", 0.1862, 0.5754, 0.4843], ["N", 0.7723, 0.5137, 0.5868], ["N", 0.7369, 0.5549, 0.8622], ["Al", 0.1849, 0.7959, 0.748], ["Al", 0.4472, 0.0247, 0.3161], ["Al", 0.135, 0.3479, 0.1717], ["Si", 0.5319, 0.3864, 0.3663], ["N", 0.0496, 0.8466, 0.6724], ["Si", 0.2539, 0.5709, 0.85], ["Al", 0.3125, 0.9759, 0.7157], ["N", 0.3458, 0.5639, 0.7401], ["Al", 0.5484, 0.4521, 0.1375], ["Al", 0.8666, 0.0795, 0.5984], ["N", 0.4052, 0.2958, 0.8804], ["Al", 0.0485, 0.6839, 0.9388], ["O", 0.47, 0.6909, 0.0596], ["N", 0.585, 0.5323, 0.3873], ["Al", 0.9406, 0.4682, 0.067], ["Al", 0.3998, 0.6872, 0.6756], ["Si", 0.3086, 0.3833, 0.9379], ["N", 0.1416, 0.0747, 0.0124], ["N", 0.0055, 0.4275, 0.1965], ["Si", 0.5147, 0.0345, 0.5896], ["N", 0.1045, 0.8232, 0.0032], ["Al", 0.7686, 0.7047, 0.8752], ["O", 0.9457, 0.083, 0.0913], ["O", 0.6313, 0.72, 0.2307], ["N", 0.2009, 0.9463, 0.8152], ["Al", 0.4732, 0.6213, 0.4518], ["N", 0.6174, 0.3479, 0.4778], ["Al", 0.5704, 0.8288, 0.3105], ["Si", 0.3322, 0.4928, 0.3066], ["Al", 0.0905, 0.3975, 0.9097], ["Al", 0.71, 0.6007, 0.2856], ["Al", 0.3444, 0.7686, 0.3192], ["N", 0.8106, 0.1681, 0.9458], ["Si", 0.1944, 0.1522, 0.343], ["O", 0.1704, 0.6913, 0.5748], ["N", 0.0491, 0.6709, 0.2183], ["N", 0.4354, 0.8865, 0.2479], ["O", 0.6475, 0.143, 0.3929], ["N", 0.6922, 0.9127, 0.3404], ["O", 0.5008, 0.6433, 0.59], ["N", 0.2167, 0.4225, 0.8219], ["Al", 0.1387, 0.7844, 0.1457], ["Si", 0.1284, 0.1114, 0.5407], ["N", 0.9924, 0.9883, 0.8709], ["N", 0.105, 0.0527, 0.4049], ["Si", 0.8079, 0.0861, 0.0706], ["N", 0.681, 0.5498, 0.1196], ["Al", 0.4181, 0.8305, 0.1071], ["N", 0.838, 0.7064, 0.3721], ["O", 0.8104, 0.3396, 0.7837], ["N", 0.9988, 0.2777, 0.9118], ["N", 0.7966, 0.8295, 0.7788], ["N", 0.7672, 0.9603, 0.0132], ["N", 0.5799, 0.4116, 0.9886], ["N", 0.0352, 0.8149, 0.4237], ["N", 0.4539, 0.0004, 0.4696], ["O", 0.7919, 0.4968, 0.3762], ["Al", 0.8766, 0.5838, 0.483], ["N", 0.2145, 0.318, 0.0337], ["Si", 0.9814, 0.7067, 0.3417], ["N", 0.3142, 0.6106, 0.3902], ["Al", 0.689, 0.0514, 0.2911], ["Al", 0.9894, 0.1271, 0.9456], ["Si", 0.5411, 0.2901, 0.9262], ["N", 0.5065, 0.9281, 0.0276], ["N", 0.576, 0.1782, 0.0158], ["Al", 0.8903, 0.8228, 0.6601], ["N", 0.384, 0.3828, 0.3916], ["N", 0.3653, 0.3178, 0.6392], ["O", 0.5959, 0.9375, 0.6317], ["O", 0.9362, 0.6912, 0.5849], ["N", 0.3139, 0.5316, 0.9788], ["Si", 0.1229, 0.9462, 0.9364], ["Al", 0.8748, 0.8894, 0.9122], ["Al", 0.4823, 0.0693, 0.0745], ["N", 0.29, 0.7305, 0.1558], ["Si", 0.3585, 0.6117, 0.0941], ["N", 0.5696, 0.3404, 0.2382], ["Al", 0.621, 0.2174, 0.1674], ["Al", 0.6193, 0.6877, 0.086], ["Al", 0.7073, 0.944, 0.7233], ["N", 0.033, 0.5734, 0.4086], ["N", 0.8342, 0.9263, 0.56], ["N", 0.8192, 0.3974, 0.0119], ["Si", 0.2964, 0.3357, 0.5088], ["Al", 0.7686, 0.48, 0.7359], ["O", 0.3099, 0.0796, 0.3324], ["N", 0.1052, 0.9165, 0.2224], ["Al", 0.0728, 0.0479, 0.1559], ["N", 0.2288, 0.0232, 0.5954], ["Si", 0.6641, 0.2156, 0.5015], ["Si", 0.0565, 0.7626, 0.5576], ["Si", 0.1178, 0.9151, 0.3609], ["N", 0.2016, 0.2297, 0.4657], ["Al", 0.737, 0.2225, 0.7129], ["Si", 0.6932, 0.4692, 0.4748], ["O", 0.6266, 0.9791, 0.8514], ["O", 0.3505, 0.126, 0.0882], ["Si", 0.0653, 0.5336, 0.2683], ["Si", 0.7061, 0.4816, 0.9878], ["O", 0.477, 0.7544, 0.3978], ["O", 0.5364, 0.0918, 0.219], ["N", 0.2215, 0.4499, 0.5621]]}, "structure_after_r2scan": {"lattice_angstrom": [[12.002, -0.012, 0.06], [-0.012, 11.73, -0.062], [0.06, -0.062, 11.907]], "sites_fractional": [["O", 0.4275, 0.0668, 0.7056], ["Al", 0.671, 0.1173, 0.8961], ["Al", 0.303, 0.9902, 0.4701], ["Si", 0.8605, 0.3007, 0.9158], ["N", 0.6053, 0.2353, 0.8021], ["N", 0.155, 0.1893, 0.2072], ["N", 0.6634, 0.7614, 0.9654], ["N", 0.4079, 0.5124, 0.1876], ["Al", 0.0692, 0.9943, 0.7246], ["N", 0.0347, 0.5292, 0.9682], ["Al", 0.459, 0.2277, 0.727], ["N", 0.7508, 0.1404, 0.1854], ["N", 0.7836, 0.2112, 0.5671], ["Si", 0.2305, 0.1715, 0.07], ["N", 0.0159, 0.1062, 0.6298], ["N", 0.161, 0.6735, 0.8306], ["O", 0.2473, 0.8672, 0.3973], ["Si", 0.2954, 0.4377, 0.689], ["Al", 0.7938, 0.8558, 0.4283], ["O", 0.3324, 0.8182, 0.6925], ["O", 0.7793, 0.0775, 0.7354], ["O", 0.5631, 0.1659, 0.5945], ["Si", 0.6361, 0.9, 0.9714], ["O", 0.9068, 0.7388, 0.931], ["O", 0.1982, 0.4587, 0.2678], ["Al", 0.1877, 0.5761, 0.4858], ["N", 0.7718, 0.5136, 0.586], ["N", 0.7375, 0.5523, 0.8612], ["Al", 0.1826, 0.791, 0.7387], ["Al", 0.4472, 0.028, 0.318], ["Al", 0.1376, 0.3462, 0.1705], ["Si", 0.5328, 0.3871, 0.3672], ["N", 0.0457, 0.8469, 0.6714], ["Si", 0.2541, 0.5728, 0.8509], ["Al", 0.3091, 0.9758, 0.7141], ["N", 0.348, 0.5652, 0.7421], ["Al", 0.5484, 0.4537, 0.1381], ["Al", 0.8659, 0.0803, 0.5987], ["N", 0.4068, 0.2963, 0.8798], ["Al", 0.0469, 0.6841, 0.9368], ["O", 0.4711, 0.6891, 0.0627], ["N", 0.5862, 0.5344, 0.3874], ["Al", 0.9421, 0.4657, 0.0679], ["Al", 0.4053, 0.6887, 0.6789], ["Si", 0.3084, 0.383, 0.9379], ["N", 0.1409, 0.0735, 0.0115], ["N", 0.0086, 0.4242, 0.1953], ["Si", 0.5128, 0.0334, 0.5905], ["N", 0.104, 0.8216, 0.0042], ["Al", 0.7689, 0.7035, 0.8741], ["O", 0.9453, 0.0822, 0.0922], ["O", 0.6309, 0.7211, 0.2321], ["N", 0.1981, 0.9438, 0.8123], ["Al", 0.4734, 0.6226, 0.4535], ["N", 0.6154, 0.3493, 0.4793], ["Al", 0.5687, 0.8302, 0.3119], ["Si", 0.3322, 0.4917, 0.307], ["Al", 0.0899, 0.3992, 0.9062], ["Al", 0.7105, 0.6005, 0.284], ["Al", 0.3453, 0.7694, 0.3206], ["N", 0.812, 0.1677, 0.9463], ["Si", 0.1945, 0.1532, 0.3433], ["O", 0.1679, 0.694, 0.5764], ["N", 0.0512, 0.6691, 0.2191], ["N", 0.4354, 0.8874, 0.2497], ["O", 0.6423, 0.1443, 0.3937], ["N", 0.6901, 0.9144, 0.3421], ["O", 0.5047, 0.6438, 0.5911], ["N", 0.2185, 0.4218, 0.822], ["Al", 0.14, 0.783, 0.1451], ["Si", 0.127, 0.1142, 0.542], ["N", 0.9925, 0.987, 0.8706], ["N", 0.1063, 0.0537, 0.4063], ["Si", 0.8084, 0.0863, 0.0708], ["N", 0.6821, 0.55, 0.1209], ["Al", 0.4191, 0.8305, 0.1092], ["N", 0.8388, 0.7071, 0.3698], ["O", 0.8139, 0.3374, 0.783], ["N", 0.9999, 0.2779, 0.9129], ["N", 0.7951, 0.8283, 0.7777], ["N", 0.7664, 0.9594, 0.0127], ["N", 0.5806, 0.413, 0.9892], ["N", 0.0361, 0.8151, 0.4232], ["N", 0.4501, 0.0036, 0.4714], ["O", 0.7903, 0.4962, 0.3756], ["Al", 0.8764, 0.5812, 0.4813], ["N", 0.2177, 0.3159, 0.0344], ["Si", 0.9814, 0.7062, 0.3415], ["N", 0.3146, 0.6117, 0.3909], ["Al", 0.6865, 0.0538, 0.2904], ["Al", 0.9908, 0.1263, 0.9473], ["Si", 0.5406, 0.2906, 0.9261], ["N", 0.5083, 0.926, 0.0291], ["N", 0.5767, 0.1786, 0.0153], ["Al", 0.8888, 0.822, 0.6593], ["N", 0.3854, 0.3827, 0.3918], ["N", 0.3674, 0.3178, 0.6387], ["O", 0.5953, 0.9369, 0.6304], ["O", 0.9351, 0.6898, 0.5825], ["N", 0.313, 0.5329, 0.9793], ["Si", 0.1212, 0.9433, 0.9341], ["Al", 0.8736, 0.89, 0.9094], ["Al", 0.4833, 0.0696, 0.075], ["N", 0.2907, 0.731, 0.1572], ["Si", 0.3584, 0.6112, 0.0953], ["N", 0.5695, 0.3418, 0.2381], ["Al", 0.6223, 0.219, 0.1653], ["Al", 0.6192, 0.6885, 0.0875], ["Al", 0.7065, 0.9424, 0.7205], ["N", 0.0329, 0.5721, 0.4092], ["N", 0.8313, 0.9261, 0.5611], ["N", 0.82, 0.3981, 0.012], ["Si", 0.2988, 0.3362, 0.5097], ["Al", 0.7713, 0.4784, 0.7344], ["O", 0.3107, 0.0826, 0.3332], ["N", 0.1065, 0.917, 0.2223], ["Al", 0.0722, 0.0476, 0.1545], ["N", 0.2259, 0.0259, 0.5969], ["Si", 0.6621, 0.2159, 0.5032], ["Si", 0.0539, 0.7632, 0.5561], ["Si", 0.1184, 0.9151, 0.3601], ["N", 0.2012, 0.2323, 0.4666], ["Al", 0.7364, 0.2226, 0.7131], ["Si", 0.6921, 0.4708, 0.4748], ["O", 0.6271, 0.9775, 0.8514], ["O", 0.3502, 0.1211, 0.0859], ["Si", 0.0664, 0.5311, 0.2693], ["Si", 0.7073, 0.4813, 0.9883], ["O", 0.4758, 0.7563, 0.3996], ["O", 0.5371, 0.0928, 0.2188], ["N", 0.2255, 0.4519, 0.5641]]}, "run_times": ["r²SCAN and HSE06 on the channel's crystal in our DFT code (8 atoms): 64 s on 16 vCPUs (AMD EPYC).", "melt, quench and vibrations of the glass with PET-MAD, 6 runs (131 atoms): 1,250 to 4,583 s each on 4 vCPUs (AMD EPYC, Intel Xeon).", "r²SCAN relaxation of the glass in our DFT code, 6 runs (131 atoms): 103 to 404 s each on 16 vCPUs (AMD EPYC, Intel Xeon).", "levels of the glass in our DFT code, once with HSE06 and twice with dielectric-dependent PBE0, 6 runs (131 atoms): 139 to 274 s each on 16 vCPUs (AMD EPYC).", "melt and quench of the insulator on the channel with PET-MAD, 10 runs (300 atoms): 1,327 to 4,661 s each on 16 vCPUs (AMD EPYC).", "r²SCAN relaxation of the stack in our DFT code, 10 runs (300 atoms): 220 to 861 s each on 16 vCPUs (AMD EPYC, Intel Xeon)."]}